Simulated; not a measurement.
{"reaction": "[Zr(OH)₂(H₂O)₆]²⁺ + Cl⁻ + H⁺ ⇌ [ZrCl(OH)(H₂O)₆]²⁺ + H₂O", "what": "Exchange of hydroxide, oxide or water for Cl⁻, and a proton, to give Zr(IV) with 1 × chloride, at a net charge of +2", "ligand": {"name": "chloride", "as_a_neutral_molecule": "HCl", "SMILES_without_its_movable_protons,_and_with_its_donors_numbered": "[Cl-:1]"}, "about": "An equilibrium in water at 25 °C and infinite dilution, of the sort that decides what wet etches, cleans and polishes dissolve and keep in solution. A complex here has one central atom, and is given in its lowest form found, with whatever number of bound waters that has. Ions and ligands are crossed to fill series, so many of these species would really precipitate, polymerise or react further, or form too slowly to be seen, and none of that is considered.", "series": ["Exchange of hydroxide, oxide or water for Cl⁻, and a proton, to give M(IV) with 1 × chloride, at a net charge of +2", "Exchange of hydroxide, oxide or water for L, with a charge of −1, and a proton, to give Zr(IV) with 1 × L, at a net charge of +2", "Exchange of hydroxide, oxide or water for Cl⁻, and a proton, to give Zr(IV) with n × chloride, at a net charge of +2", "Exchange of hydroxide, oxide or water for Cl⁻, and a proton, to give Zr(IV) with 1 × chloride, at a net charge of q"], "method": {"solvent": "There are two models of the water, both inside a continuum. The fuller one gives each solute 12 explicit outer waters, beyond any that are bound to its centre. The other has no outer waters. The continuum has no hydrogen bonds, and hydrates small or highly charged ions too weakly, so without outer waters a reaction that neutralises charge is often too favourable by many powers of ten.", "structures": "The learned potential OrbMol-v2, with a cheap continuum and corrections from DFT, searched the number of bound waters, the donors, the protons' places, the shape and the conformation. The lowest forms were then relaxed in B3LYP-D4 by PySCF, in C-PCM water with SMD's radii, with def2-SVP on H to F, def2-TZVP on heavier atoms (less the main groups' f functions), and diffuse functions on N, chalcogens and halogens. They were ranked by their free energy in ωB97M-V, the main method, less 8 kJ/mol for each bound water, which is our estimate of its gain from outer waters. The lowest was given outer waters, as were any close second and any likely form with one or two more bound waters, which may last only among outer ones. The lowest of those was then taken, by that method and the potential's vibrations, or by DFT's own where those were in doubt. It's used in every method. The model with no outer waters uses the form from which that cluster was begun, which needn't be its own lowest. Except under its clusters, a species is described below as it is with no outer waters.", "outer_waters": "The learned potential searched about 250 arrangements of the outer waters on that form, and B3LYP-D4 relaxed the whole of the likeliest cluster in which the solute keeps its protons and ligands. Its vibrations are from one-sided differences of DFT's forces, less the potential's estimate of their anharmonic error. A solute X has the chemical potential of X(H₂O)₁₂, less that of (H₂O)₁₂ at a twelfth of the liquid's concentration. One minimum so stands for the liquid's many arrangements. Bound waters may come off as it relaxes, which leaves more than 12 outer ones, and those further ones are subtracted at water's own chemical potential. The solute's conformation isn't searched again among the waters, so it may keep an inner hydrogen bond that they would really open. A free ligand, or an ion with only water's ligands, usually has the mean of two or three independent searches. Any CCSD(T) value with outer waters is ωB97M-V's, plus what CCSD(T) changes in the reaction without them, in which each proton is for this counted as H₃O⁺ less H₂O. There is none if a species has another form among the waters.", "free_energies": "All methods share the terms for nuclear motion: a rigid rotor with B3LYP-D4's unscaled harmonic vibrations, from differences of its forces, with Grimme's free-rotor entropy for modes under about 100 cm⁻¹. Small imaginary wavenumbers, which waters' nearly free turns often give, count as real. The terms include the spin's multiplicity and the symmetry number, which for a complex and its clusters is that of its donors on the nearest ideal polyhedron, halved if it's chiral and its ligand isn't. A linear complex has the whole molecule's, if that is larger. Other forms, conformers and orbital degeneracy aren't counted. Solutes are at 1 mol/L, and water is the pure liquid.", "stand_ins": "So it searched again, with a closed-shell element standing in for the centre, for the outer waters of [Zr(OH)₂(H₂O)₆]²⁺, and for the outer waters of [ZrCl(OH)(H₂O)₆]²⁺. DFT relaxed both results with the real element, and the second was taken if it was clearly lower or a new form.", "energies": "Final energies are single points by PySCF, in the def2-TZVPD basis with density fitting, in SMD's continuum of water at 25 °C, with SMD18's radii for Br and I and at least 2 Å for each metal. Elements past Kr have def2's scalar-relativistic core potentials, and there is no other relativity, no spin–orbit coupling and no counterpoise correction. The second continuum is C-PCM, with 1.2 times the van der Waals radii (1.32 Å for H, and at least 2.4 Å for metals) and no surface tensions. The values in a vacuum are on the same structures. There most ions with two or more negative charges don't bind their last electrons, which only the basis holds in. CCSD(T) is a composite estimate of its basis limit in a vacuum, with ωB97M-V's solvation energy added: Hartree–Fock in quadruple zeta, MP2's correlation extrapolated from triple and quadruple zeta (both by PySCF), and Psi4's DLPNO-CCSD(T) less its local MP2 in triple zeta, with its normal cut-offs, but for a tight one on pairs and looser ones on triples. The bases are jun-cc-pV(n+d)Z for H, B to F and Al to Cl, cc-pwCVnZ for the d block, and aug-cc-pwCVnZ less its highest diffuse shell for the heavier p block, with core potentials from Cu on. The d block's outer cores and the heavier p block's d shells are correlated, and other cores are frozen. On 14 small reactions of ours, the local approximation was 0.014 eV (0.6% of their mean size) from canonical CCSD(T) on average, and at most 0.04 eV (3%), and bound every complex a little too weakly. ", "water": "With outer waters, a water molecule's chemical potential is the step from (H₂O)₁₂ to (H₂O)₁₃, by the means of about 16 searches of each. Without them, it's that of one molecule in the continuum, at 55.34 mol/L.", "protons": "With outer waters, the proton's chemical potential is calculated, as the step from (H₂O)₁₂ to H⁺(H₂O)₁₂. Without them it isn't calculated: its hydration free energy is −1112.5 kJ/mol, which Tissandier and colleagues derived from measurements (as given by Kelly, Cramer and Truhlar, J. Phys. Chem. B 111, 408).", "properties": "Charges, spins and Wiberg's bond orders are of ωB97M-V's orbitals in SMD, in intrinsic atomic orbitals that are built on the free atoms' Hartree–Fock orbitals. The frontier levels are that calculation's too, where the lowest empty one is often a diffuse state, and the dipole is about the centre of mass.", "tests": "Of 464 species that were searched again with twice the starts, 13 came out over 14 kJ/mol lower with outer waters, which is 2.5 powers of ten in a constant, and 13 as much higher. The largest fall was 25 kJ/mol. Of 925 searches of outer waters on ions that had several, 1 ended over 25 kJ/mol above their middle one, or the lower of two. Such a stray is left out, but wouldn't be noticed in a complex with a ligand, which nearly always has only one. In 189 reactions with no outer waters, ωB97M-V/def2-QZVPPD was 2.9 kJ/mol from the main method on average (4.2% of their free energies' mean size). In 189 reactions with no outer waters, ωB97M-V by Psi4 was 0.9 kJ/mol from the main method on average (1.3% of their free energies' mean size).", "runs": "The runs below include those on rival forms, whose warnings needn't apply to the forms that are used."}, "results": [{"model": "with 12 outer waters", "equation": "[Zr(OH)₂(H₂O)₆]²⁺ + Cl⁻ + H⁺ ⇌ [ZrCl(OH)(H₂O)₆]²⁺ + H₂O", "known_error": "We found too few measured constants of this sort to check it. As a rough guide, this is the check of our binding constants. Against 553 binding constants that were measured, or follow from measured constants, ωB97M-V's values with 12 outer waters were 2.5 powers of ten off on average (50% of their mean size), with a mean error of +1.8.", "scatter": "Independent searches of one solute's outer waters scatter by about 6 kJ/mol, which here is a standard deviation of about 1.4 in the value.", "log₁₀ K of exchange": {"ωB97M-V": -1.2, "PBE0-D3(BJ)": -0.8, "r²SCAN-D4": -2.5, "CCSD(T)": 0.6}, "agreement": "The 4 methods differ in sign, and span 3.1, or 258% of ωB97M-V's value. They share the structures and the model of the water, whose errors aren't in that spread."}, {"model": "with no outer waters", "equation": "[Zr(OH)₂(H₂O)₆]²⁺ + Cl⁻ + H⁺ ⇌ [ZrCl(OH)(H₂O)₆]²⁺ + H₂O", "known_error": "We found too few measured constants of this sort to check it. As a rough guide, this is the check of our binding constants. Against 553 binding constants that were measured, or follow from measured constants, ωB97M-V's values with no outer waters were 9.3 powers of ten off on average (185% of their mean size), with a mean error of +9.3.", "log₁₀ K of exchange": {"ωB97M-V": 4.4, "PBE0-D3(BJ)": 7.7, "r²SCAN-D4": 6.2, "LC-ωPBE-D3(BJ)": 8.0, "CCSD(T)": 7.8}, "agreement": "The 5 methods agree in sign, and span 3.6, or 82% of ωB97M-V's value. They share the structures and the model of the water, whose errors aren't in that spread.", "in_another_continuum": {"ωB97M-V in C-PCM": 0.3}}], "free_energy's_parts_kJ_per_mol": {"ωB97M-V energy in a vacuum": -1409.7, "ωB97M-V SMD solvation": 225.1, "the protons' cited hydration": 1112.5, "B3LYP-D4 nuclear motion, with spin and symmetry": 46.8, "total with no outer waters": -25.2, "ωB97M-V change to the model with outer waters": 32.0, "total with 12 outer waters": 6.8}, "species": [{"species": "[Zr(OH)₂(H₂O)₆]²⁺", "spin": "singlet", "coordination_number": 8, "shape": "dodecahedral", "bonds_to_the_centre": [{"donor": "OH", "B3LYP-D4_lengths_Å": [1.996, 2.001], "ωB97M-V_bond_orders": [0.89, 0.87]}, {"donor": "H₂O", "B3LYP-D4_lengths_Å": [2.3, 2.323, 2.332, 2.338, 2.381, 2.392], "ωB97M-V_bond_orders": [0.33, 0.32, 0.32, 0.32, 0.28, 0.27]}], "ωB97M-V_charges_e": {"Zr": 1.77, "H₂O, on average": 0.18, "OH, on average": -0.44}, "most_positive_proton": {"on": "O", "ωB97M-V_charge_e": 0.444, "B3LYP-D4_bond_length_Å": 0.972}, "ωB97M-V_levels_eV": {"highest filled": -11.054, "lowest empty": 0.344}, "ωB97M-V_dipole_D": 14.17, "ωB97M-V_SMD_solvation_energy_kJ_per_mol": -979.8, "CCSD_T1_diagnostic": 0.0147, "B3LYP-D4_zero_point_energy_kJ_per_mol": 458.8, "symmetry_number": 1.0, "searched": {"relaxations by the learned potential": 264, "constitutions ranked by DFT": 17, "forms that DFT began to relax": 6}, "other_forms": [{"form": "[Zr(OH)₂(H₂O)₅]²⁺", "spin": "singlet", "shape": "pentagonal bipyramidal", "donors": {"H₂O": 5, "OH": 2}, "free_energy_above_it_with_no_outer_waters_kJ_per_mol": {"ωB97M-V": -6.2, "PBE0-D3(BJ)": -12.3, "r²SCAN-D4": -5.9, "LC-ωPBE-D3(BJ)": -12.0}}, {"form": "[Zr(OH)₂(H₂O)₄]²⁺", "spin": "singlet", "shape": "octahedral", "donors": {"H₂O": 4, "OH": 2}, "free_energy_above_it_with_no_outer_waters_kJ_per_mol": {"ωB97M-V": -8.0, "PBE0-D3(BJ)": -19.2, "r²SCAN-D4": -4.3, "LC-ωPBE-D3(BJ)": -20.5}}], "forms_compared_with_outer_waters": {"about": "Each is from its own search, and as DFT left it. Their free energies are by ωB97M-V and the learned potential's vibrations, and are unsure by about 10 kJ/mol. ", "forms": [{"form": "[Zr(OH)₂(H₂O)₆]²⁺", "spin": "singlet", "shape": "dodecahedral", "donors": {"H₂O": 6, "OH": 2}, "free_energy_kJ_per_mol": 0}, {"form": "[Zr(OH)₂(H₂O)₅]²⁺", "spin": "singlet", "shape": "capped trigonal prismatic", "donors": {"H₂O": 5, "OH": 2}, "free_energy_kJ_per_mol": 5}]}, "its_clusters_with_outer_waters": [{"hydrogen_bonds_given_to_the_outer_waters": 10, "hydrogen_bonds_taken_from_them": 3, "ωB97M-V_charge_on_them_e": 0.53, "B3LYP-D4_bonds_to_the_centre_Å": {"OH": [2.053, 2.084], "H₂O": [2.242, 2.257, 2.299, 2.326, 2.329, 2.366]}, "ωB97M-V_chemical_potential_less_that_with_no_outer_waters_kJ_per_mol": -45.2}, {"hydrogen_bonds_given_to_the_outer_waters": 12, "hydrogen_bonds_taken_from_them": 3, "ωB97M-V_charge_on_them_e": 0.61, "B3LYP-D4_bonds_to_the_centre_Å": {"OH": [2.061, 2.082], "H₂O": [2.25, 2.255, 2.301, 2.322, 2.337, 2.343]}, "ωB97M-V_chemical_potential_less_that_with_no_outer_waters_kJ_per_mol": -49.7}]}, {"species": "Cl⁻", "spin": "singlet", "ωB97M-V_most_negative_donor's_charge_e": -1.0, "ωB97M-V_levels_eV": {"highest filled": -8.9, "lowest empty": 2.17}, "ωB97M-V_dipole_D": 0.0, "ωB97M-V_SMD_solvation_energy_kJ_per_mol": -269.7, "CCSD_T1_diagnostic": 0.0066, "B3LYP-D4_zero_point_energy_kJ_per_mol": 0.0, "symmetry_number": 1, "its_clusters_with_outer_waters": [{"hydrogen_bonds_given_to_the_outer_waters": 0, "hydrogen_bonds_taken_from_them": 4, "ωB97M-V_charge_on_them_e": -0.25, "ωB97M-V_chemical_potential_less_that_with_no_outer_waters_kJ_per_mol": -32.2}, {"hydrogen_bonds_given_to_the_outer_waters": 0, "hydrogen_bonds_taken_from_them": 4, "ωB97M-V_charge_on_them_e": -0.27, "ωB97M-V_chemical_potential_less_that_with_no_outer_waters_kJ_per_mol": -30.5}, {"hydrogen_bonds_given_to_the_outer_waters": 0, "hydrogen_bonds_taken_from_them": 4, "ωB97M-V_charge_on_them_e": -0.26, "ωB97M-V_chemical_potential_less_that_with_no_outer_waters_kJ_per_mol": -31.9}]}, {"species": "[ZrCl(OH)(H₂O)₆]²⁺", "spin": "singlet", "coordination_number": 8, "shape": "dodecahedral", "bonds_to_the_centre": [{"donor": "Cl", "B3LYP-D4_lengths_Å": [2.511], "ωB97M-V_bond_orders": [0.73]}, {"donor": "OH", "B3LYP-D4_lengths_Å": [1.97], "ωB97M-V_bond_orders": [0.96]}, {"donor": "H₂O", "B3LYP-D4_lengths_Å": [2.275, 2.28, 2.308, 2.32, 2.322, 2.378], "ωB97M-V_bond_orders": [0.36, 0.35, 0.34, 0.32, 0.34, 0.29]}], "ωB97M-V_charges_e": {"Zr": 1.69, "Cl": -0.51, "OH": -0.38, "H₂O, on average": 0.2}, "most_positive_proton": {"on": "O", "ωB97M-V_charge_e": 0.447, "B3LYP-D4_bond_length_Å": 0.972}, "ωB97M-V_levels_eV": {"highest filled": -10.751, "lowest empty": 0.313}, "ωB97M-V_dipole_D": 17.23, "ωB97M-V_SMD_solvation_energy_kJ_per_mol": -993.6, "CCSD_T1_diagnostic": 0.0143, "B3LYP-D4_zero_point_energy_kJ_per_mol": 430.4, "symmetry_number": 0.5, "searched": {"relaxations by the learned potential": 264, "constitutions ranked by DFT": 11, "forms that DFT began to relax": 7}, "other_forms": [{"form": "[ZrCl(OH)(H₂O)₅]²⁺", "spin": "singlet", "shape": "pentagonal bipyramidal", "donors": {"Cl": 1, "H₂O": 5, "OH": 1}, "free_energy_above_it_with_no_outer_waters_kJ_per_mol": {"ωB97M-V": -4.3, "PBE0-D3(BJ)": -10.1, "r²SCAN-D4": -3.2, "LC-ωPBE-D3(BJ)": -9.7}}, {"form": "[ZrCl(OH)(H₂O)₄]²⁺", "spin": "singlet", "shape": "octahedral", "donors": {"Cl": 1, "H₂O": 4, "OH": 1}, "free_energy_above_it_with_no_outer_waters_kJ_per_mol": {"ωB97M-V": 8.4, "PBE0-D3(BJ)": -2.3, "r²SCAN-D4": 11.1, "LC-ωPBE-D3(BJ)": -3.2}}], "B3LYP-D4_harmonic_wavenumbers_cm⁻¹": "62 97 123 129 150 160 169 176 182 193 204 208 217 218 226 234 240 249 256 276 278 283 296 313 327 338 355 372 378 394 399 432 439 559 591 615 620 633 663 675 691 1549 1552 1572 1582 1590 1600 3728 3733 3734 3735 3736 3738 3800 3810 3811 3812 3815 3815 3817", "B3LYP-D4_atoms_Å": "Zr 0.000 0.000 0.000; Cl -2.376 0.123 -0.803; O 1.032 0.598 -1.568; O 1.436 0.794 1.576; O -0.296 -1.823 -1.408; O -0.257 2.289 -0.150; O 1.820 -1.434 0.118; O -1.202 0.859 1.864; O -0.482 -1.729 1.407; H 1.465 -0.019 -2.179; H 1.314 1.696 1.918; H 2.390 0.676 1.437; H 0.362 -2.529 -1.289; H -1.168 -2.250 -1.445; H -0.524 2.753 0.661; H 0.503 2.769 -0.518; H 2.647 -1.117 -0.282; H 2.058 -1.832 0.973; H -2.167 0.745 1.876; H -0.888 0.663 2.762; H -1.226 -1.674 2.030; H -0.427 -2.652 1.108", "forms_compared_with_outer_waters": {"about": "Each is from its own search, and as DFT left it. Their free energies are by ωB97M-V and the learned potential's vibrations, and are unsure by about 10 kJ/mol. ", "forms": [{"form": "[ZrCl(OH)(H₂O)₆]²⁺", "spin": "singlet", "shape": "dodecahedral", "donors": {"Cl": 1, "OH": 1, "H₂O": 6}, "free_energy_kJ_per_mol": 0}, {"form": "[ZrCl(OH)(H₂O)₅]²⁺", "spin": "singlet", "shape": "pentagonal bipyramidal", "donors": {"Cl": 1, "H₂O": 5, "OH": 1}, "free_energy_kJ_per_mol": 33}]}, "its_clusters_with_outer_waters": [{"hydrogen_bonds_given_to_the_outer_waters": 10, "hydrogen_bonds_taken_from_them": 2, "ωB97M-V_charge_on_them_e": 0.66, "B3LYP-D4_bonds_to_the_centre_Å": {"Cl": [2.556], "OH": [2.034], "H₂O": [2.223, 2.263, 2.273, 2.282, 2.333, 2.384]}, "ωB97M-V_chemical_potential_less_that_with_no_outer_waters_kJ_per_mol": -49.0}], "the_first_cluster's_B3LYP-D4_atoms_Å": "Zr 0.000 0.000 0.000; Cl -2.097 0.066 -1.461; O 1.319 0.275 -1.524; O 1.174 1.010 1.676; O -0.073 -2.050 -1.215; O 0.012 2.255 -0.599; O 1.684 -1.385 0.643; O -1.436 1.187 1.283; O -0.972 -1.444 1.383; H 1.655 -0.542 -1.922; H 0.959 1.972 1.827; H 2.161 0.942 1.543; H -0.111 -2.855 -0.649; H -0.871 -2.082 -1.769; H 0.080 2.885 0.160; H 0.734 2.471 -1.210; H 2.546 -0.913 0.658; H 1.650 -1.879 1.521; H -2.405 1.215 1.073; H -1.391 1.100 2.267; H -1.846 -1.260 1.822; H -0.909 -2.422 1.218; O 1.819 -2.590 2.971; H 1.405 -1.918 3.556; H 1.305 -3.419 3.065; O 0.358 3.558 1.771; H 0.952 4.303 1.945; H -0.419 3.655 2.390; O -4.115 1.277 1.144; H -4.285 2.184 1.498; H -4.541 1.238 0.275; O 3.595 1.744 -1.385; H 2.725 1.279 -1.503; H 3.374 2.687 -1.329; O -4.248 3.817 2.194; H -4.973 4.025 2.805; H -4.298 4.503 1.509; O -3.306 -0.909 2.630; H -3.786 -0.219 2.117; H -3.944 -1.616 2.809; O -0.615 -3.992 0.675; H -1.414 -4.495 0.455; H -0.189 -4.470 1.428; O 0.508 -5.068 2.923; H -0.152 -5.299 3.597; H 1.108 -5.830 2.885; O -1.730 3.628 3.479; H -1.742 2.686 3.755; H -2.592 3.758 3.027; O 0.841 -0.271 4.157; H 1.041 0.205 3.319; H 1.437 0.110 4.820; O -1.652 0.872 4.011; H -0.804 0.413 4.214; H -2.299 0.168 3.799; O 3.686 0.499 1.003; H 3.835 1.024 0.174; H 4.492 0.561 1.537"}], "run_times": ["a search by a learned potential (OrbMol-v2, with a cheap continuum), with single points by B3LYP-D4 in C-PCM water in PySCF, 3 runs (3 to 26 atoms): 18 to 331 s each on 8 vCPUs (AMD EPYC, Intel Xeon).", "relaxation of the likeliest forms by B3LYP-D4 in C-PCM water, in PySCF, 4 runs (16 to 26 atoms): 102 to 623 s each on 8 vCPUs (AMD EPYC, Intel Xeon).", "a search by a learned potential (OrbMol-v2, with a cheap continuum), with single points and forces by B3LYP-D4 in C-PCM water in PySCF, 2 runs (25 to 26 atoms): 390 to 395 s each on 8 vCPUs (AMD EPYC).", "relaxation of the likeliest forms by B3LYP-D4 in C-PCM water, in PySCF (3 atoms): 17 s on 4 vCPUs (AMD EPYC).", "vibrations by B3LYP-D4 in C-PCM water, in PySCF (3 atoms): 5 s on 4 vCPUs (AMD EPYC).", "def2-TZVPD single points in PySCF, in four functionals in SMD water, and in ωB97M-V also in C-PCM and a vacuum, 11 runs (1 to 23 atoms): 9 to 775 s each on 4 vCPUs (AMD EPYC, Intel Xeon).", "vibrations by B3LYP-D4 in C-PCM water, in PySCF, 7 runs (16 to 23 atoms): 236 to 632 s each on 16 vCPUs (AMD EPYC, Intel Xeon).", "a search of outer waters by a learned potential (OrbMol-v2, with a cheap continuum), 9 runs (37 to 59 atoms): 419 to 1,175 s each on 32 vCPUs (AMD EPYC, Intel Xeon).", "relaxation with outer waters by B3LYP-D4 in C-PCM water, in PySCF, 15 runs (37 to 59 atoms): 310 to 1,920 s each on 16 vCPUs (AMD EPYC, Intel Xeon).", "a search of outer waters by a learned potential (OrbMol-v2, with a cheap continuum), with a closed-shell stand-in for the centre, 6 runs (55 to 59 atoms): 1,024 to 1,806 s each on 32 vCPUs (AMD EPYC, Intel Xeon).", "def2-TZVPD single points in PySCF, in three functionals in SMD water, 3 runs (58 to 59 atoms): 775 to 949 s each on 32 vCPUs (AMD EPYC).", "def2-TZVPD single points in PySCF, in three functionals in SMD water, 3 runs (55 to 56 atoms): 1,069 to 1,164 s each on 16 vCPUs (AMD EPYC, Intel Xeon).", "vibrations with outer waters by B3LYP-D4 in C-PCM water, in PySCF, 12 runs (37 to 59 atoms): 642 to 2,599 s each on 32 vCPUs (AMD EPYC, Intel Xeon).", "single point by B3LYP-D4 in C-PCM water, in PySCF (1 atoms): 11 s on 4 vCPUs (AMD EPYC).", "def2-TZVPD single points in PySCF, in three functionals in SMD water, 3 runs (37 atoms): 535 to 639 s each on 8 vCPUs (AMD EPYC, Intel Xeon)."]}